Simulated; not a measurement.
{"material": "amorphous SiO₂/largely crystalline HfO₂ with an oxide layer of 75% Lu and 25% P", "family": "dipole layers between amorphous silica and largely crystalline hafnia", "design": {"dopant": "Lu", "codopant": "P", "share": 25}, "added_cations_1e14_per_cm2": {"Lu": 5.44, "P": 1.81}, "method": "Learned potentials made this structure. NEP89 quenched the two films, and PET-MAD relaxed them, and then, with every mass set to 25 u, melted the middle of the stack at 5000 K, held it at 3200 K for 4.5 ps, cooled it to 1400 K in 9 ps and then to 100 K, and relaxed it. r²SCAN at 500 eV (PAW, Γ point, dipole correction) then relaxed it for up to 12 steps, towards 0.12 eV/Å. Atoms tagged 0 stayed where the potentials put them, and those tagged 2 moved as one body. The undoped stacks' and crystalline oxides' values were calculated beforehand in the DFT code, with the same PAW files. A threshold shift is the vacuum step of a blank, which is the same stack with a layer of HfO₂, less this stack's. In trials with P alone, no chain of bonds joined the silica to the hafnia in 3 of 16 cells. The shift of such a cell is that of two separate faces with the oxide between them, and not of a bonded gate stack.", "check_against_measurements": "This method missed its check: for six elements, differences between mean shifts were 0.32 V off, where 0.25 was allowed and predicting no change gives 0.44. That supports a large change's direction, and not its size. The other quantities are unchecked. No measured shift was compared for Lu. No measured shift was compared for P.", "limits": "There is no silicon channel, gate metal or fixed charge, and the layer was put at the interface by hand. The potentials have no explicit long-range electrostatics. PET-MAD's energies favour large dipoles more than r²SCAN's do, so it probably exaggerates differences between layers. The slab's free faces can set its gap. The melt's height is fixed by an assumed volume for each oxide, which the added thickness mostly repeats.", "note": "This is one small glass. Its step scatters from glass to glass by 0.6 to 1.2 V, depending on the layer, so only the mean of many is a prediction. A state's shares are as the DFT code divides it among the atoms, and another division would give other shares.", "zero_of_the_shifts": "The blank only adds HfO₂ to HfO₂, which should shift nothing, yet its vacuum step lies 0.26 ± 0.05 V from that of the stack with no layer, for an unknown cause. So the zero of these shifts is unsure by about that much, and those from the blank were mostly more negative than the measured ones.", "threshold_shift_of_all_cells_V": {"mean": -0.301, "standard_error": 0.088, "cells": 125, "mean_from_the_stack_with_no_layer": -0.046}, "r2SCAN": {"vacuum_step_hafnia_less_silica_eV": -0.213, "slab_gap_eV": 4.224, "highest_filled_state_shares": {"Si": 0.0, "O": 0.95, "Hf": 0.05, "P": 0.0, "Lu": 0.0}, "lowest_empty_state_shares": {"Si": 0.09, "O": 0.53, "Hf": 0.32, "P": 0.01, "Lu": 0.05}, "threshold_shift_V": -1.565, "largest_force_left_eV_per_angstrom": 0.101, "dopants": {"Lu": {"effective_coordination_number": 5.37, "oxygen_bond_angstrom": 2.199, "share_of_its_oxygens_on_Si": 0.47, "share_of_its_oxygens_on_Hf": 0.6}, "P": {"effective_coordination_number": 3.86, "oxygen_bond_angstrom": 1.541, "share_of_its_oxygens_on_Si": 0.38, "share_of_its_oxygens_on_Hf": 0.25}}, "Si_O_Si_bridges": 37, "oxygens_on_one_Si": 21, "O_O_bonds": 0}, "structure_from_the_learned_potentials": {"cell_angstrom": [10.5, 10.5, 29.0], "elements": "Si O O Si O O O O O O O O O O Si O O O O Si O Si O Si O O O Si O O Si O Si Si O O O O O Si O O Si Si Si Si Si O O O O O O Si Si O O O Si Si Si Si O O O O O O Si Si O O O O O Hf O O Hf Hf O O O Hf Hf O Hf O Hf O O Hf O O O O O O O O O O Hf Hf O Hf O Hf Hf Hf O O Hf O O O O O O O O Hf O O O O O O Hf O O Hf O Hf Hf O Hf O Hf Hf Hf O O O O P O Lu O O O O P O Lu O O Lu O Lu O Lu O O O Lu", "tags": "0110000011001011011111110101001001100110111010111110011011000011000001101222211212122212221112222212212111211111211122111211212112221111222121221111111111111111111111", "positions_angstrom": [[5.218, 5.362, 7.782], [1.319, 5.92, 11.357], [5.949, 2.545, 9.333], [4.324, 3.213, 5.893], [1.137, 1.319, 5.709], [6.629, 0.207, 5.911], [0.399, 10.289, 7.863], [4.559, 6.758, 7.223], [2.383, 4.875, 9.201], [3.498, 4.332, 11.516], [2.836, 3.386, 5.251], [2.194, 7.564, 6.439], [1.016, 8.166, 9.706], [7.838, 1.337, 8.029], [1.55, 3.474, 9.07], [9.671, 6.274, 9.884], [4.456, 1.588, 6.022], [9.059, 9.171, 9.571], [7.966, 4.312, 9.334], [2.658, 6.883, 14.507], [5.49, 5.191, 9.353], [2.817, 8.409, 9.889], [3.893, 1.566, 12.024], [7.374, 3.613, 15.059], [0.028, 6.51, 5.291], [2.299, 8.362, 13.935], [10.154, 7.907, 7.444], [0.198, 6.998, 10.926], [5.563, 3.87, 5.017], [4.366, 4.037, 7.316], [2.886, 2.738, 11.712], [4.326, 9.26, 6.07], [7.028, 4.199, 5.719], [9.383, 4.93, 8.94], [7.814, 9.043, 12.049], [3.38, 8.829, 8.435], [7.637, 2.713, 5.927], [1.047, 1.488, 15.436], [3.395, 1.059, 14.751], [1.472, 2.885, 5.988], [3.414, 6.953, 10.337], [2.906, 9.515, 10.964], [3.798, 3.482, 19.221], [0.607, 7.782, 6.121], [2.723, 5.516, 10.65], [0.201, 0.11, 6.242], [7.684, 9.309, 10.415], [6.42, 4.018, 11.5], [8.328, 2.401, 14.419], [5.906, 3.565, 14.368], [4.695, 1.278, 17.578], [1.792, 2.91, 7.579], [9.182, 0.542, 5.93], [6.488, 3.991, 9.941], [6.41, 1.077, 8.87], [9.522, 5.233, 7.34], [6.923, 0.176, 10.113], [2.025, 2.551, 10.324], [10.381, 8.952, 8.676], [7.81, 1.194, 6.427], [5.103, 0.162, 6.463], [3.623, 8.076, 7.01], [10.487, 3.803, 9.293], [1.288, 6.002, 14.922], [5.194, 0.178, 8.071], [0.514, 9.245, 5.406], [6.644, 5.122, 7.014], [0.252, 3.848, 5.514], [9.777, 5.136, 5.753], [1.928, 1.58, 14.081], [10.286, 7.924, 12.121], [8.309, 4.967, 5.031], [0.242, 10.258, 20.318], [5.465, 8.516, 22.158], [5.466, 5.797, 21.974], [1.968, 7.052, 23.556], [1.967, 5.798, 21.974], [3.799, 9.298, 16.154], [2.272, 10.385, 16.497], [5.463, 1.796, 23.547], [7.172, 9.826, 20.258], [3.713, 0.503, 23.912], [0.134, 7.242, 19.769], [7.214, 9.634, 22.444], [0.215, 4.389, 22.461], [1.962, 3.271, 22.165], [7.368, 3.373, 18.574], [7.212, 2.944, 23.981], [8.962, 1.796, 23.55], [8.965, 3.275, 22.169], [6.543, 8.082, 10.406], [2.078, 0.379, 19.81], [6.642, 0.728, 15.178], [7.214, 8.198, 23.978], [1.958, 0.548, 21.96], [8.969, 5.802, 21.98], [8.962, 0.549, 21.961], [1.967, 8.518, 22.157], [7.345, 4.502, 20.287], [0.213, 2.943, 23.983], [5.463, 0.545, 21.96], [5.283, 3.896, 18.676], [3.715, 4.386, 22.454], [2.277, 4.89, 16.444], [5.791, 6.889, 17.765], [5.335, 0.432, 19.535], [3.716, 8.2, 23.976], [1.81, 5.836, 19.689], [4.974, 2.091, 15.855], [10.427, 2.128, 17.113], [8.92, 10.414, 14.207], [3.642, 4.6, 20.416], [5.466, 7.05, 23.556], [3.519, 6.945, 19.294], [3.722, 9.904, 20.343], [3.37, 6.676, 16.061], [7.212, 0.502, 23.917], [3.718, 5.755, 23.929], [0.242, 4.649, 20.328], [1.475, 1.243, 18.01], [6.678, 6.732, 12.616], [3.716, 9.635, 22.44], [3.667, 6.123, 13.532], [3.59, 1.971, 19.791], [7.216, 5.755, 23.934], [9.162, 9.682, 18.418], [8.966, 8.521, 22.166], [2.538, 4.154, 18.384], [8.796, 0.518, 19.849], [5.465, 3.27, 22.162], [0.223, 5.756, 23.937], [1.962, 1.796, 23.548], [0.707, 9.21, 16.086], [4.124, 7.944, 17.605], [0.177, 8.357, 17.997], [1.169, 6.313, 17.716], [0.217, 9.636, 22.442], [0.21, 0.501, 23.917], [8.968, 7.053, 23.562], [9.06, 5.845, 19.877], [7.215, 4.389, 22.459], [5.446, 9.378, 18.329], [3.713, 2.944, 23.978], [0.22, 8.199, 23.976], [6.964, 1.668, 19.515], [8.154, 0.934, 15.019], [1.961, 2.879, 13.11], [7.345, 8.378, 18.301], [8.858, 1.069, 16.396], [3.591, 3.527, 15.919], [6.881, 3.106, 16.571], [1.471, 0.287, 13.209], [6.511, 8.098, 12.037], [9.09, 7.458, 17.178], [9.685, 5.654, 16.282], [8.732, 4.849, 18.096], [0.443, 3.905, 16.488], [0.225, 9.195, 13.821], [2.134, 9.314, 18.308], [3.597, 10.033, 12.824], [9.287, 2.236, 18.79], [5.534, 5.955, 19.752], [8.172, 4.971, 15.033], [5.356, 8.87, 12.599], [7.473, 7.064, 19.87], [5.345, 5.032, 12.943]]}, "structure_after_r2SCAN": {"cell_angstrom": [10.5, 10.5, 29.0], "elements": "Si O O Si O O O O O O O O O O Si O O O O Si O Si O Si O O O Si O O Si O Si Si O O O O O Si O O Si Si Si Si Si O O O O O O Si Si O O O Si Si Si Si O O O O O O Si Si O O O O O Hf O O Hf Hf O O O Hf Hf O Hf O Hf O O Hf O O O O O O O O O O Hf Hf O Hf O Hf Hf Hf O O Hf O O O O O O O O Hf O O O O O O Hf O O Hf O Hf Hf O Hf O Hf Hf Hf O O O O P O Lu O O O O P O Lu O O Lu O Lu O Lu O O O Lu", "tags": "0110000011001011011111110101001001100110111010111110011011000011000001101222211212122212221112222212212111211111211122111211212112221111222121221111111111111111111111", "positions_angstrom": [[5.218, 5.362, 7.782], [1.299, 5.939, 11.334], [5.939, 2.567, 9.296], [4.324, 3.213, 5.893], [1.137, 1.319, 5.709], [6.629, 0.207, 5.911], [0.399, 10.289, 7.863], [4.559, 6.758, 7.223], [2.332, 4.954, 9.152], [3.538, 4.392, 11.394], [2.836, 3.386, 5.251], [2.194, 7.564, 6.439], [1.012, 8.185, 9.702], [7.838, 1.337, 8.029], [1.546, 3.524, 9.041], [9.662, 6.292, 9.858], [4.456, 1.588, 6.022], [9.05, 9.192, 9.548], [7.963, 4.315, 9.31], [2.643, 7.052, 14.323], [5.495, 5.205, 9.347], [2.809, 8.459, 9.892], [3.951, 1.658, 11.939], [7.43, 3.823, 14.916], [0.028, 6.51, 5.291], [2.297, 8.525, 13.752], [10.154, 7.907, 7.444], [0.179, 7.012, 10.911], [5.563, 3.87, 5.017], [4.366, 4.037, 7.316], [2.934, 2.811, 11.608], [4.326, 9.26, 6.07], [7.028, 4.199, 5.719], [9.381, 4.935, 8.938], [7.792, 9.079, 12.031], [3.38, 8.829, 8.435], [7.637, 2.713, 5.927], [1.033, 1.691, 15.278], [3.394, 1.277, 14.623], [1.472, 2.885, 5.988], [3.405, 7.004, 10.32], [2.9, 9.589, 10.932], [3.862, 3.762, 19.047], [0.607, 7.782, 6.121], [2.703, 5.578, 10.609], [0.201, 0.11, 6.242], [7.689, 9.353, 10.399], [6.439, 4.029, 11.48], [8.365, 2.618, 14.239], [5.944, 3.738, 14.258], [4.789, 1.531, 17.432], [1.792, 2.91, 7.579], [9.182, 0.542, 5.93], [6.492, 3.996, 9.924], [6.404, 1.094, 8.865], [9.522, 5.233, 7.34], [6.93, 0.224, 10.122], [2.071, 2.583, 10.242], [10.381, 8.952, 8.676], [7.81, 1.194, 6.427], [5.103, 0.162, 6.463], [3.623, 8.076, 7.01], [10.479, 3.805, 9.288], [1.255, 6.236, 14.77], [5.194, 0.178, 8.071], [0.514, 9.245, 5.406], [6.644, 5.122, 7.014], [0.252, 3.848, 5.514], [9.777, 5.136, 5.753], [1.924, 1.75, 13.941], [10.257, 7.964, 12.075], [8.309, 4.967, 5.031], [0.301, 10.532, 20.129], [5.526, 8.829, 21.968], [5.527, 6.11, 21.784], [2.029, 7.365, 23.366], [2.028, 6.111, 21.784], [3.812, 9.536, 15.92], [2.287, 10.62, 16.33], [5.524, 2.109, 23.357], [7.223, 10.102, 20.057], [3.774, 0.816, 23.722], [0.196, 7.516, 19.603], [7.275, 9.947, 22.254], [0.276, 4.702, 22.271], [2.023, 3.584, 21.975], [7.436, 3.637, 18.416], [7.272, 3.257, 23.791], [9.022, 2.11, 23.36], [9.025, 3.588, 21.979], [6.554, 8.125, 10.351], [2.131, 0.663, 19.63], [6.677, 0.944, 15.0], [7.275, 8.511, 23.788], [2.019, 0.861, 21.77], [9.03, 6.116, 21.79], [9.022, 0.862, 21.771], [2.027, 8.832, 21.967], [7.409, 4.791, 20.103], [0.273, 3.256, 23.793], [5.524, 0.859, 21.77], [5.342, 4.18, 18.497], [3.775, 4.699, 22.264], [2.314, 5.106, 16.3], [5.853, 7.15, 17.529], [5.4, 0.692, 19.353], [3.777, 8.513, 23.786], [1.869, 6.112, 19.514], [5.012, 2.308, 15.694], [10.457, 2.377, 16.944], [8.936, 10.631, 14.02], [3.702, 4.894, 20.226], [5.526, 7.363, 23.366], [3.583, 7.21, 19.067], [3.774, 10.193, 20.153], [3.397, 6.88, 15.841], [7.272, 0.815, 23.727], [3.779, 6.068, 23.739], [0.303, 4.931, 20.138], [1.508, 1.51, 17.834], [6.668, 6.779, 12.557], [3.776, 9.948, 22.25], [3.583, 6.254, 13.311], [3.647, 2.258, 19.611], [7.276, 6.068, 23.744], [9.229, 9.946, 18.238], [9.026, 8.834, 21.976], [2.591, 4.414, 18.216], [8.847, 0.783, 19.667], [5.526, 3.584, 21.972], [0.284, 6.069, 23.747], [2.022, 2.109, 23.358], [0.743, 9.426, 15.908], [4.191, 8.192, 17.38], [0.231, 8.607, 17.841], [1.214, 6.564, 17.544], [0.277, 9.95, 22.252], [0.271, 0.815, 23.727], [9.028, 7.366, 23.372], [9.116, 6.121, 19.685], [7.275, 4.702, 22.269], [5.478, 9.626, 18.14], [3.773, 3.257, 23.788], [0.28, 8.512, 23.786], [7.02, 1.943, 19.354], [8.188, 1.155, 14.844], [1.978, 3.026, 12.954], [7.401, 8.662, 18.081], [8.892, 1.285, 16.217], [3.632, 3.751, 15.762], [6.958, 3.321, 16.426], [1.479, 0.44, 13.091], [6.49, 8.139, 11.978], [9.154, 7.715, 16.985], [9.747, 5.907, 16.079], [8.808, 5.1, 17.912], [0.49, 4.138, 16.307], [0.219, 9.35, 13.719], [2.181, 9.576, 18.123], [3.616, 10.145, 12.797], [9.325, 2.496, 18.608], [5.6, 6.237, 19.548], [8.205, 5.191, 14.868], [5.327, 8.903, 12.514], [7.537, 7.347, 19.647], [5.29, 5.122, 12.824]]}, "run_times": ["melt and quench of 2 cells with the learned potential PET-MAD, 64 runs (166 atoms): 4,031 to 7,036 s each on 4 vCPUs (AMD EPYC).", "r²SCAN relaxation, 126 runs (166 atoms): 109 to 1,159 s each on 16 vCPUs (AMD EPYC, Intel Xeon).", "HSE06 single point, 4 runs (166 atoms): 487 to 1,197 s each on 16 vCPUs (AMD EPYC, Intel Xeon)."]}